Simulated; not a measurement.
{"step": "AlH2Cl* → AlH2* + Cl*", "face": "Al₃Ti(110)", "about": "Part of a network of reactions for the thermal atomic layer deposition of Al3Ti on itself. The slab was cut from the crystal at rev-vdW-DF2's lattice (a = 3.833, c = 8.610 Å), and is 8.1 Å thick, with its lowest 57% of atoms held and Al outermost. In rev-vdW-DF2 it had the lowest surface energy of 23 endings of 9 low-index faces that aren't polar, each in its smallest cell, at chemical potentials midway between those of the film's equilibria with its two neighbouring solids. In rev-vdW-DF2's tests of this slab with Cl, CO and an adatom, a finer k-mesh than the energies' moved an energy of adsorption by up to 0.03 eV (1.9%), a wider cell (where the site was the same) by 0.007 eV (0.5%), and more held layers by 0.07 eV (4.5%), where the percentages are of those energies' mean size.", "method": "Plane-wave PAW DFT in our DFT code. rev-vdW-DF2 made the structures and vibrations, from starts that learned potentials proposed, and r²SCAN+rVV10, optB88-vdW and RPBE are single points on those structures. optB88-vdW is close kin to rev-vdW-DF2, so their agreement shows little, and RPBE has no dispersion, so it binds large fragments too weakly. A star marks what is adsorbed. Each fragment is alone in its cell on a clean face, where a film that grows is crowded and rough. Energies are electronic, with no zero-point energy unless they say so. The slab is Al66Ti18, with its lowest 48 atoms held, in a cell of 1.40 nm² by 25 Å, with a dipole correction. Its k-mesh is 2×2 shifted for structures and 3×3 shifted for energies, which are extrapolated from a Gaussian smearing of 0.2 eV. Each energy had a search for lower electronic states. rev-vdW-DF2's also tested for a magnet, and the other methods have spin only where it found one. Wavenumbers are with the slab held still, so by the reduced mass the stretch of a bond to one of its atoms is too low, by up to about half where that atom is much the lighter. Reactants and products are each at their lowest found, and apart, from runs that aren't among those timed here. Free molecules and solids were relaxed in rev-vdW-DF2 too, in cells and meshes of their own, and each method has one cutoff for them and the slab. Atoms count as bonded within 1.22 times the sum of their covalent radii plus 0.1 Å, and hollows of different stacking aren't told apart.", "search": "The learned potential PET-MAD began 18 scans and 40 guesses with the bonds half made, and refined the lowest, which it also tried at 24 other places. Another learned potential climbed from 32 copies of the lowest tops. DFT tried 3 of the lowest paths, and a lower one may exist. Moves between sites and conformers are taken to be faster than the step. One calculator jumped between all these structures, which is the likely cause of any warning on its trajectory's energy.", "known_errors": ["Against 15 barriers of small molecules on Ru, Rh, Ir and NiAl, derived from measurements (three are those of functionals that match molecular beams, one of them RPBE), the mean absolute error was 0.41 eV (46% of the mean size) in rev-vdW-DF2, 0.50 (55%) in r²SCAN+rVV10, 0.35 (39%) in optB88-vdW and 0.16 (18%) in RPBE. On average rev-vdW-DF2 put the 7 from the gas 0.56 eV (77%) too low, the 5 splittings on the surface 0.29 eV (31%) too low and the 3 recombinations 0.28 eV (22%) too high. In rev-vdW-DF2, 29 differences between them of over 0.2 eV (0.87 on average) were 58% off, and 86% had the right sign. So rev-vdW-DF2 missed our pass mark (0.2 eV and 25%, with differences under 50% off and 85% right in sign). RPBE met it. Trends between faces are barely tested. No measured case had a halogen, a precursor or a large ligand, or was on Mo or a silicide.", "In all 26 whole reactions that were checked against tabulated enthalpies (of metal halides, carbonyls and RuO₄), all four methods put the way from the gaseous precursor to the film too far uphill, by a mean 1.6 to 1.9 eV a molecule (47% to 57% of the mean size). Their spread doesn't show this error, and how it's shared among the steps is unknown.", "A random 162 steps were searched again on PET-MAD alone, about three times as hard and from another seed. In rev-vdW-DF2 its top was over 0.1 eV lower (about 14% of a typical barrier) in 24, and that much higher in 11. Only 10 of the lower ones were converged saddles that lead to the products, and those were at most 0.5 eV lower.", "As a test of the program alone, VASP made r²SCAN+rVV10 single points on the same structures for 1099 steps of smaller fragments without spin. Its barriers differed from our DFT code's by a mean 0.004 eV (0.6% of their mean size), and by at most 0.03."], "outcome": "The top is a saddle that was converged on DFT's forces, with a negative curvature along its mode. DFT relaxations from its two sides gave the structures before and after it. Those could stop at 0.05 eV/Å, so either may be a shelf and no true minimum.", "top_above_the_reactants_eV": {"rev-vdW-DF2": 0.3, "r²SCAN+rVV10": 0.39, "optB88-vdW": 0.31, "RPBE": 0.38, "range": "0.09 eV, 26% of their mean size (0.09 eV without RPBE)"}, "top_above_the_free_molecule_eV": {"rev-vdW-DF2": -1.59, "r²SCAN+rVV10": -1.75, "optB88-vdW": -1.52, "RPBE": -1.04, "range": "0.71 eV, 48% of their mean size (0.23 eV without RPBE)", "signs": "agree"}, "reaction_energy_eV": {"rev-vdW-DF2": 0.3, "r²SCAN+rVV10": 0.37, "optB88-vdW": 0.31, "RPBE": 0.34, "range": "0.07 eV, 21% of their mean size (0.07 eV without RPBE)", "signs": "agree"}, "rates": {"about": "By transition-state theory, at kT/h over the highest in free energy of the top and the two sides, with no tunnelling, diffusion or count of equivalent paths. Where two fragments meet, a constant is per site, and is to be multiplied by both coverages. The adsorbate's atoms vibrate harmonically on a rigid slab, with imaginary modes and those under 50 cm⁻¹ raised to that, which understates the entropy of what is loosely bound.", "°C": [200, 300, 400], "forward": {"rev-vdW-DF2_zero_point_change_to_the_top_eV": -0.04, "rev-vdW-DF2_prefactor_over_the_top_at_300_°C_per_s": "3.7e+12", "log10_rate_constant_per_s": {"rev-vdW-DF2": [9.7, 10.2, 10.6], "r²SCAN+rVV10": [8.7, 9.4, 10.0], "optB88-vdW": [9.6, 10.2, 10.6], "RPBE": [8.9, 9.6, 10.1], "range": [1.0, 0.8, 0.6], "range_without_RPBE": [1.0, 0.8, 0.6]}}, "backward": {"rev-vdW-DF2_zero_point_change_to_the_top_eV": 0.0, "rev-vdW-DF2_prefactor_over_the_top_at_300_°C_per_s": "2.2e+12", "log10_rate_constant_per_s": {"rev-vdW-DF2": [12.3, 12.3, 12.3], "r²SCAN+rVV10": [12.0, 12.1, 12.1], "optB88-vdW": [12.3, 12.3, 12.3], "RPBE": [11.9, 12.0, 12.0], "range": [0.4, 0.3, 0.3], "range_without_RPBE": [0.3, 0.2, 0.2]}}, "from_the_gas": {"about": "Of an ideal gas that is trapped at every collision, and then either leaves or takes this step, on 15 sites a nm².", "collisions_per_site_and_s_at_10_Pa": [10000.0, 9100.0, 8400.0], "log10_chance_per_collision": {"rev-vdW-DF2": [0.0, 0.0, 0.0], "r²SCAN+rVV10": [0.0, 0.0, 0.0], "optB88-vdW": [0.0, 0.0, 0.0], "RPBE": [0.0, 0.0, 0.0], "range": [0.0, 0.0, 0.0], "range_without_RPBE": [0.0, 0.0, 0.0]}}}, "in_rev-vdW-DF2": {"apart": {"AlH2Cl*": "Al to 2 Al and 1 Ti; H to 1 Al (×2)", "AlH2*": "Al to 3 Al and 1 Ti; H to 1 Al", "Cl*": "Cl to 2 Al"}, "along_the_path": {"before": {"eV_against_the_top_on_the_structures_mesh": -0.24, "parting_Al1–Cl2_Å": 2.37, "bonded": "Al to 4 Al and 1 Ti; Cl to 1 Al; H to 1 Al"}, "top": {"eV_against_the_top_on_the_structures_mesh": 0.0, "parting_Al1–Cl2_Å": 3.03, "bonded": "Al to 4 Al and 1 Ti; Cl to 2 Al; H to 1 Al"}, "after": {"eV_against_the_top_on_the_structures_mesh": -0.03, "parting_Al1–Cl2_Å": 3.47, "bonded": "Al to 4 Al and 1 Ti; Cl to 2 Al; H to 1 Al"}}, "at_the_top": {"bonds_to_the_slab_Å": {"Al1–Al(s)": [2.65, 2.89, 2.92, 3.16], "Al1–Ti(s)": [2.68], "Cl2–Al(s)": [2.33, 2.74], "H3–Al(s)": [1.74]}, "own_bonds_Å": {"Al1–H3": 1.82, "Al1–H4": 1.59}, "bader_charge_e": -1.32, "bader_charges_e": {"Al1": 1.06, "Cl2": -0.84, "H3": -0.86, "H4": -0.68}, "work_function_eV": {"clean": 4.3, "with_it": 4.64}, "d_band_centre_of_the_bonded_atoms_when_clean_eV": 1.23, "largest_move_of_a_slab_atom_Å": 0.15, "wavenumbers_cm-1": "75i 64 120 199 220 250 404 452 511 1066 1317 1841", "structure_Å": "Al1 0.00 0.00 1.36; Cl2 2.15 -2.00 2.11; H3 1.18 1.33 1.73; H4 -0.63 -0.23 2.80; Ti(s) -0.23 -0.20 -1.30; Al(s) 1.21 2.01 0.12; Al(s) -1.60 -2.35 -0.04; Al(s) -1.59 1.96 -0.05; Al(s) 1.13 -2.35 0.04; Al(s) 3.88 -2.33 0.01"}}, "notes": ["No barrier was sought between the gas and its adsorbed state."], "run_times": ["a search for a fragment's poses with the learned potential PET-MAD (88 atoms): 147 s on 16 vCPUs (AMD EPYC).", "a search for a step's saddles with the learned potential PET-MAD (88 atoms): 747 s on 16 vCPUs (Intel Xeon).", "rev-vdW-DF2 search for a saddle and its ends in our DFT code, with the learned potential PET-MAD choosing the steps (88 atoms): 441 s on 16 vCPUs (AMD EPYC).", "rev-vdW-DF2 relaxation of a slab in our DFT code (84 atoms): 22 s on 16 vCPUs (AMD EPYC).", "rev-vdW-DF2 single point on a slab in our DFT code, with a search for lower electronic states, 3 runs (84 to 88 atoms): 16 to 228 s each on 16 vCPUs (AMD EPYC).", "r²SCAN+rVV10 single point on a slab in our DFT code, with a search for lower electronic states, 2 runs (84 to 88 atoms): 87 to 94 s each on 16 vCPUs (AMD EPYC).", "optB88-vdW single point on a slab in our DFT code, with a search for lower electronic states, 2 runs (84 to 88 atoms): 23 to 147 s each on 16 vCPUs (AMD EPYC, Intel Xeon).", "RPBE single point on a slab in our DFT code, with a search for lower electronic states, 2 runs (84 to 88 atoms): 21 to 25 s each on 16 vCPUs (AMD EPYC).", "searches for saddles and their ends with a learned potential, and not DFT (88 atoms): 22 s on one shared H100.", "rev-vdW-DF2 force constants of an adsorbate by finite differences in our DFT code (88 atoms): 230 s on 16 vCPUs (AMD EPYC)."]}